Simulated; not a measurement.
{"formula": "BaMo4O8(PO4)2", "space_group": "I-42m", "property": "point defect", "of": {"defect": "C on O's site", "site": ["O", "8i", 0.1291, 0.1291, 0.5865]}, "method": {"name": "DD-RSH-CAM supercell at one k-point, with the atoms held where r²SCAN left them after a search in PBEsol, and corrected for its size", "program": "VASP 6.6.1, with our DFT code for the band gap and the permittivities, and pydefect 0.10.1 for the correction", "known_error": "Four deep acceptors' levels were 0.4 to 1.2 eV deeper than measured."}, "notes": ["VASP then ran DD-RSH-CAM on three of the defect's structures and on the perfect cell, with the atoms held. Those are the states that were stable in r²SCAN or might become so, and the hybrid hasn't tested any other charge. The valence-band top is the perfect cell's highest level, moved by r²SCAN's step from its k-point to the true top, and the gap of 4.5 eV is DD-RSH-CAM's by our DFT code. DD-RSH-CAM's share of exact exchange falls from 100% at short range to 27% at long range, which is the inverse of the crystal's electronic permittivity, and is half way between at 0.3 Å. Where a band edge is made of d levels whose shell isn't full, DD-RSH-CAM's gap can be far too wide: by 1 to 3 eV in the monoxides from MnO to NiO (Liu et al., 2020, J. Phys.: Condens. Matter 32, 015502). In our tests it is 0.7 eV too wide in TiO₂, whose shell is empty, and in LiCoO₂, whose cobalt has no moment, it is 6.5 eV where HSE06 gives 4.2.", "Only the nearest neighbours are listed, so longer bonds may be left out.", "The remaining notes are on the crystal's structure and ground state.", "The gap in r²SCAN is typically 20 to 30% too narrow, by our tests."], "caution": "Some of these results are doubtful; see the notes after them.", "values": {"host_band_gap_eV": 4.46, "stable_charges": [0, -1, -2], "further_charges_may_be_stable": true, "transition_levels": [{"charges": "0/-1", "above_valence_band_eV": 3.01, "below_conduction_band_eV": 1.45}, {"charges": "-1/-2", "above_valence_band_eV": 4.08, "below_conduction_band_eV": 0.38}]}, "structure": {"cell": {"a": 7.475, "c": 11.254}, "sites": [["Ba", "2a", 0, 0, 0], ["Mo", "8i", 0.1219, 0.1219, 0.3697], ["P", "4c", 0, 0.5, 0], ["O", "8i", 0.1291, 0.1291, 0.5865], ["O", "8i", 0.1411, 0.1411, 0.2211], ["O", "16j", 0.1144, 0.3744, 0.9222]], "relaxed_in": "r²SCAN", "starting_structure": "a measured one from the Crystallography Open Database"}, "ground_state": {"method": "r²SCAN", "program": "our DFT code", "energy_above_hull_meV_per_atom": 0, "magnetic_order": "none"}, "notes_on_the_results": {"notes": ["Charges from 0 to −2 were calculated, in a supercell of 92 atoms whose images lie 10.6 Å apart. There, at one mean-value k-point, away from Γ, VASP relaxed eleven defect structures with PBEsol, and then, with r²SCAN, the best at each charge that the defect held. A relaxation stops, often at its first step in the second functional, once it is predicted to gain under 4 meV more in the first or 8 meV in the second, and that gain is counted. One that runs out of steps may have up to 50 meV left. The size correction (after Kumagai and Oba) uses a static permittivity of 7.6 to 9.0 by axis. Of three sites it is on the one that is lowest at a charge of −2, by 0.91 and 0.94 eV in PBEsol. Its other charges were started only there, and on another site its levels may differ.", "As the Fermi level rises through the gap, the defect's charge goes from 0 to −1, then −2. (0/−1) lies 3.01 eV above the valence-band top and 1.45 eV below the conduction-band bottom. (−1/−2) lies 4.08 eV above the valence-band top and 0.38 eV below the conduction-band bottom. No positive state was found to be stable in the gap.", "Counting from the valence-band top, the study from r²SCAN's energies, in HSE06's gap of 3.2 eV, has (0/−1) at 2.26 eV; (−1/−2) at 3.07 eV. That puts (0/−1) 0.96 eV and (−1/−2) 0.14 eV below HSE06's conduction-band bottom.", "At a charge of −2, it has 3 Mo at 1.95 to 2.18 Å, where O had 2 Mo at 1.94 Å. At a charge of −1, with one unpaired electron and 81% of the atoms' spin on two Mo and one C, it has 2 Mo at 1.92 Å, where O had 2 Mo at 1.94 Å. At a charge of 0, it has 2 Mo at 1.87 Å, where O had 2 Mo at 1.94 Å, and lies 0.3 Å off the site.", "At a charge of 0, DD-RSH-CAM leaves a force of 1.0 eV/Å, net of any in the perfect cell, on an atom, so that state might gain up to some tenths of an eV by relaxing.", "No run was made at a positive charge, since the search stops where PBEsol shows no level of the defect's own for more holes, so such a state isn't ruled out. Not every starting structure settled in the search for a distortion that traps a hole at a charge of −2, so a lower state at a charge of −1 may have been missed.", "In the study in r²SCAN, the last electron at a charge of −2 is bound hardly more deeply, if at all, than one that traps itself in the perfect crystal, which gains 0.57 eV with its self-interaction avoided. So it may belong or pass to the host, and that charge may not be stable."]}, "run_times": {"this_property": ["Our DFT code, r²SCAN DFPT permittivity and Born charges with their ground state (23 atoms, 75 k-points, further k-points of its own for the field's response): 15 s on 16 vCPUs (AMD EPYC).", "Our DFT code, RPA@r²SCAN dielectric matrix at one q-point with its ground state (23 atoms, 4 k-points, 1,311 empty bands, 150 eV screening cutoff): 67 s on 16 vCPUs (AMD EPYC).", "Our DFT code, DD-RSH-CAM single point (23 atoms, 3×3×3 k-mesh): 50 s on 16 vCPUs (AMD EPYC).", "Our DFT code, DD-RSH-CAM's screened stand-in single point with band energies (23 atoms, 3×3×3 k-mesh, bands at 5 k-points): 2.6 min on 16 vCPUs (AMD EPYC).", "Our DFT code, r²SCAN single point (23 atoms, 3×3×3 k-mesh): 10 s on 4 vCPUs (AMD EPYC).", "Our DFT code, HSE06 single point with band energies (23 atoms, 3×3×3 k-mesh, bands at 5 k-points): 2.1 min on 16 vCPUs (AMD EPYC).", "Our DFT code, r²SCAN single point with band energies (23 atoms, 75 k-points, bands at 4 k-points): 17 s on 4 vCPUs (AMD EPYC).", "Our DFT code, r²SCAN DFPT Γ-point phonons, permittivity and Born charges with their ground state (23 atoms, 75 k-points, further k-points of its own for the field's response): 71 s on 16 vCPUs (AMD EPYC).", "pydefect, finite-size charge corrections, 20 runs: 1 to 6 s each on 4 vCPUs (AMD EPYC), summing to 62 s.", "Its runs, timed or not, include those on the perfect crystal, and the semilocal search for the defect's structures."]}}